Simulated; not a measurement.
{"formula": "CuFeCr4S8", "space_group": "F-43m", "property": "surface energy and band edges", "of": {"face": "(1 0 0)", "terminations": ["Cu, with 2 S at 1.16 Å beneath it as cut", "2 S, with Cr2S2 at 0.13 Å beneath it as cut"]}, "method": {"name": "r²SCAN on a slab", "program": "dft"}, "notes": ["Those differ slightly, which adds to the error of any difference between the runs, and can by itself fail a check.", "The cut breaks 8.2 Cr–S (2.43 Å) and 4.1 Cu–S (2.28 Å) bonds per nm², for the two new faces together.", "The slab's two sides differ, so its energy and stress are their means, and any pair of numbers is in the order of the terminations.", "The slab is bare and stoichiometric. A learned potential (PET-OMat) chose its cut.", "The remaining notes are on the crystal's structure and ground state.", "r²SCAN's large moments can open a gap in a chalcogenide or pnictide of Fe, Co or Ni that is really a metal, as FeSe is, though a real gap may also be over twice as wide.", "r²SCAN can choose the wrong magnetic order, or give one to a crystal that really has none."], "caution": "Some of these results are doubtful; see the notes after them.", "structure": {"cell": {"a": 9.907}, "sites": [["Cu", "4a", 0, 0, 0], ["Fe", "4c", 0.25, 0.25, 0.25], ["Cr", "16e", 0.6272, 0.6272, 0.6272], ["S", "16e", 0.3826, 0.3826, 0.3826], ["S", "16e", 0.8669, 0.8669, 0.8669]], "relaxed_in": "r²SCAN", "starting_structure": "a measured one from the Crystallography Open Database", "slab": {"atoms": 70, "thickness_A": 24.8, "surface_cell": {"a": 7.01, "b": 7.01, "gamma": 90.0}}}, "values": {"mean_surface_energy_J_per_m2": null, "ionisation_energy_eV": null, "electron_affinity_eV": null}, "ground_state": {"method": "r²SCAN", "program": "dft", "energy_above_hull_meV_per_atom": 0, "magnetic_order": "ferrimagnetic"}, "notes_on_the_results": {"notes": ["As cut, the slab seems to have an electric field inside, from a polar cut or from charge that passes between its sides, and it wasn't relaxed. Another termination of this face needn't have one. Such a field tilts a slab's levels, and makes its energy depend on its thickness. So its figures are unreliable, and none is given as a value."], "on_the_method": {"known_error": "None applies, since it gives no value."}}, "run_times": {"this_property": ["The learned potential PET-OMat, first guess at the structure, which DFT may not use (14 atoms): 9 s on 4 vCPUs (AMD EPYC).", "The learned potential PET-OMat, screening and relaxations of candidate slabs, 6 runs: from 46 s (at most 96 atoms, 1 face) to 4.0 min (at most 96 atoms, 7 faces) on 16 vCPUs (Intel Xeon), summing to 12 min.", "r²SCAN single point, 20 runs (spin-polarised): from 31 s (42 atoms, 16 k-points, cell with vacuum) to 10 min (84 atoms, 64 k-points, cell with vacuum) on 16 vCPUs (AMD EPYC), summing to 67 min.", "r²SCAN single point, 6 runs (14 atoms, spin-polarised): from 42 s (96 k-points) to 91 s (120 k-points) on 4 vCPUs (AMD EPYC), summing to 6.6 min.", "r²SCAN single point, 4 runs (spin-polarised, cell with vacuum): from 7.8 min (84 atoms, 40 k-points) to 31 min (112 atoms, 32 k-points) on 32 vCPUs, summing to 58 min.", "r²SCAN relaxation in a fixed cell, 6 runs (spin-polarised, cell with vacuum): from 74 s (42 atoms, 12 k-points, 5 steps) to 9.2 min (56 atoms, 8 k-points, 14 steps) on 16 vCPUs (AMD EPYC), summing to 29 min.", "r²SCAN relaxation in a fixed cell (112 atoms, 18 k-points, spin-polarised, cell with vacuum, 5 steps): 9.3 min on 32 vCPUs (AMD EPYC).", "r²SCAN relaxation in a fixed cell (84 atoms, 18 k-points, spin-polarised, cell with vacuum, 7 steps): 2.9 h on 16 vCPUs (AMD EPYC).", "r²SCAN single point with band energies, 2 runs (spin-polarised, cell with vacuum): 7.5 min (84 atoms, 40 k-points, bands at 17 k-points) and 43 min (112 atoms, 32 k-points, bands at 15 k-points) on 32 vCPUs.", "r²SCAN single point with band energies, 2 runs (14 atoms, bands at 1 k-point, spin-polarised): 11 s (3×3×3 k-mesh) and 14 s (4×4×4 k-mesh) on 4 vCPUs (AMD EPYC).", "r²SCAN single point with band energies (70 atoms, 12 k-points, bands at 14 k-points, spin-polarised, cell with vacuum): 3.5 min on 16 vCPUs (AMD EPYC).", "HSE06 single point with band energies (14 atoms, 3×3×3 k-mesh, bands at 1 k-point, spin-polarised): 38 s on 16 vCPUs (AMD EPYC).", "HSE06 single point, unfinished (56 atoms, 6 k-points, spin-polarised, cell with vacuum): 5.0 h on 32 vCPUs (AMD EPYC).", "HSE06 single point (42 atoms, 6 k-points, spin-polarised, cell with vacuum): 61 min on 16 vCPUs (AMD EPYC).", "HSE06 single point, out of memory (70 atoms, 9 k-points, spin-polarised, cell with vacuum): 38 s on 32 vCPUs (AMD EPYC).", "Together these used 315 vCPU-hours.", "These runs were for 6 cuts of its faces together."]}}